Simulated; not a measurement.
{"formula": "Rb2CaEuBi2", "space_group": "P-4m2", "property": "magnetic ordering temperature, exchange couplings and magnons", "method": {"name": "r²SCAN+U (U = 5.4 eV on Eu) linear response, with a classical Monte Carlo", "program": "The DFT code and UppASD 6.0.2", "known_error": "It gave 0.5 to 2.9 times the measured one, and came within a quarter for none."}, "notes": ["The spins are turned slightly, with all the electrons free to relax, and the energy is mapped on E = −Σ J e·e over pairs of unit vectors, so a positive J favours parallel spins.", "The Curie–Weiss temperature is much rougher than an ordering temperature, and can have the wrong sign where couplings compete.", "A coupling's neighbours are the number of such pairs that an atom of its first site has, on average.", "With the same couplings, quantum spins S would have mean-field and Curie–Weiss temperatures (S + 1)/S times as large as these classical ones.", "The model leaves out the spins' dipolar energy, which matters where they order at a few kelvin.", "With a U the couplings and magnons may still be too strong. Classical spins order too low, which can hide that in the temperature.", "The values leave out spin–orbit coupling.", "The remaining notes are on the crystal's structure and ground state.", "r²SCAN can make the volume of a compound of divalent Eu 5% too small.", "r²SCAN puts europium's filled 4f states too high, so the real gap may be much wider than r²SCAN's.", "The ground state's two gaps alone don't show whether spin–orbit coupling has inverted the bands.", "With spin–orbit coupling a gap in r²SCAN+rVV10 is usually too narrow, unless the bands are inverted, so it needn't be nearer the real one than the gap without.", "r²SCAN+rVV10 can choose the wrong magnetic order, or give one to a crystal that really has none."], "caution": "Some of these results are doubtful; see the notes after them.", "structure": {"cell": {"a": 5.496, "c": 8.646}, "sites": [["Rb", "2g", 0, 0.5, 0.3653], ["Ca", "1a", 0, 0, 0], ["Eu", "1b", 0.5, 0.5, 0], ["Bi", "2g", 0, 0.5, 0.796]], "relaxed_in": "r²SCAN+rVV10", "starting_structure": "a calculated one from the Open Quantum Materials Database"}, "values": {"neel_temperature_K": 15, "mean_field_temperature_K": 32, "curie_weiss_temperature_K": -34, "model_keeps_the_order": true, "magnon_bandwidth_meV": null, "mean_spins_with_what_they_induce_μB": {"Eu": 7.02}, "chief_couplings": [{"pair": "Eu–Eu", "distance_Å": 5.5, "neighbours": 4, "spins": "opposed", "J_meV": -2.15}, {"pair": "Eu–Eu", "distance_Å": 7.77, "neighbours": 4, "spins": "parallel", "J_meV": 0.01}, {"pair": "Eu–Eu", "distance_Å": 8.65, "neighbours": 2, "spins": "opposed", "J_meV": 0.02}, {"pair": "Eu–Eu", "distance_Å": 10.99, "neighbours": 4, "spins": "parallel", "J_meV": -0.19}]}, "ground_state": {"method": "r²SCAN+rVV10", "program": "dft", "energy_above_hull_meV_per_atom": 9, "magnetic_order": "antiferromagnetic"}, "notes_on_the_results": {"notes": ["Europium's couplings are weak, so they can be sensitive to the PAW data, to the U, and to the orbitals on which that acts, which here are orthogonalised pseudo-atomic ones.", "In this calculation it is an insulator.", "All of one atom's couplings add up to: Eu +8.31 meV. In such a sum each counts as positive where it favours this order. The model fades them out between 7 and 14 Å, and each sum is of the faded ones, though the chief couplings are given whole. In the model, parallel spins lie 8.6 meV per spin above this order, with the structure held.", "Cooled in UppASD, the model ends in another collinear order, 0.02 meV per spin below this order. That gain is only 0.5% of the cooled state's energy. In that state the Eu–Eu pairs at 8.65 Å that are opposed in this order have a mean cosine of +1.00, and the Eu–Eu pairs at 11.63 Å that are opposed in this order have a mean cosine of +1.00. It differs only in how its layers are stacked, so it counts as the same.", "In one direction its order has next to no stiffness, since its layers or chains are hardly coupled or since couplings cancel, and a lone layer or chain of such spins never quite orders. So the Monte Carlo's figure is only an estimate: the temperature at which the order spreads across the finite sample that was simulated, or across one of its layers. Whether and where the real crystal orders would depend on its anisotropy and on quantum fluctuations, which are left out.", "Since this order isn't stable in the model, it has no magnons.", "The response is on a k-mesh of 75 points, with a smearing of 0.05 eV."]}, "run_times": {"this_property": ["r²SCAN+U single point (12 atoms, 32 k-points, spin-polarised, light settings): 24 s on 4 vCPUs (Intel Xeon).", "r²SCAN+U single point with exchange couplings (12 atoms, 75 k-points, spin-polarised): 7.9 min on 16 vCPUs (Intel Xeon).", "UppASD, classical Heisenberg Monte Carlo temperature scan with the model's ground state (2 spins and 46 couplings per cell, supercells of some thousands of spins): 2.6 min on 2 vCPUs (AMD EPYC).", "Together these used 2.2 vCPU-hours."]}}